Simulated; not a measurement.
{"what": "The passage of one Cu atom through monolayer h-BN with a Stone–Wales defect.", "series": ["Metals through monolayer h-BN with a Stone–Wales defect (the metal changes)", "Cu through openings in monolayer h-BN (the opening changes)", "Cu through sheets with a Stone–Wales defect (the sheet changes)"], "method": "Plane-wave PAW DFT in our DFT code, with a smooth cutoff about 510 eV, Gaussian smearing of 0.01 eV, a dipole correction and a search for lower electronic states at each minimum and top. Structures, and every value that names no other method, are from r²SCAN+rVV10 on Γ alone, at its own lattice constant. The values of HSE06+rVV10, rev-vdW-DF2, RPBE are single points at those structures, and not their own minima or saddles. HSE06's rVV10 has our DFT code's own fitted damping. RPBE has no dispersion. The periodic cell is neutral, with one guest, and the sheet free-standing, with no substrate, metal film or field. Energies are static, with no zero-point or thermal terms, and with collinear spin and no spin–orbit coupling.", "search": "The learned potential PET-MAD-S 1.6 proposed the structures: it dropped the atom on up to ten spots of each face (or of one, where they're alike) and put it at 16 random places in the sheet, all within 2.5 Å of the defect's middle, and relaxed 15 ways through, of which 2 had their minima relaxed in DFT. The minima and tops given here were then relaxed in r²SCAN+rVV10, with every atom free and the cell fixed, the tops by a climbing elastic band. The atom was also dropped into the widest channel in r²SCAN+rVV10 itself. The path is the lowest over all those hops, which may be joined through copies by symmetry. Hops that looked far lower than the highest weren't climbed. No path was tried on which the atom stays behind in place of one of the sheet's, so a lower route may exist.", "lab_check": "The barriers are unchecked, as we found no measured one for a metal's passage through a known opening. Against related measurements, mostly on supported sheets or bulk crystals, r²SCAN+rVV10 missed two of our marks. Taking a top under the free atom's energy plus 0.3 eV as passable, it gave 4 of 5 reported outcomes (3 of them inferred with DFT's help), but not the only one that was blocked, Au at bilayer silica. For K on graphene it gave a binding 46% (0.46 eV) stronger, and a height just over 7% lower, than those on graphite, against marks of 25% and 7%. It met our marks on 6 bond lengths in graphene's holes (1.2% off on average; 4 are EXAFS fits of N-doped carbon powders) and on adatoms' sites and magnetism (5 of 6 right, but not Co's site).", "known_errors": "The search can miss a lower path or minimum. A second one, with other random starts and twice the effort, moved 5 of 58 random cases' barriers by over 0.1 eV: one down by 0.4 eV (53%), and four up by 8 to 14%. Another learned potential led DFT to a barrier over 0.1 eV lower in 2 of 27 (by 4 to 5%), and to such a deeper minimum in 1 of 28 (by 7% of its binding). Cells about twice as large moved 10 barriers by 0.05 eV on average (1.5% of their mean, but 45% of the smallest), and their binding energies by up to 7%, though the cases that depend most on the k-mesh weren't among them. In 4 cases VASP, on the same structures, differed by up to 0.02 eV in the barrier (at most 8%) and up to 0.13 eV in the binding energy (29% of that one).", "definitions": "A minimum counts if the guest has pulled none of the sheet's atoms from its place and lies within 3.3 Å of the defect's axis, or else only where no other was found. A landing is the lowest such one that an atom dropped from that side relaxed into, which can lie within the sheet, or at which the proposed paths stopped at over 0.5 Å from the middle on that side, if the way from there has the same top. A barrier is the path's top over that landing, so it leaves out the energy to get away again afterwards. The binding energy is the free atom's and the empty sheet's, less that of the deepest minimum that counts, which needn't lie on the path. A height is over the sheet's middle plane, as that lies about the atom. The solid metal is fcc Cu.", "empty_sheet": {"cell": "B36N36", "unstrained_lattice_constant_A": 2.499, "faces_are_alike": false, "widest_straight_channel_radius_to_the_nuclei_A": 1.52, "buckling_A": 1.64, "cell_moment_muB": {"r²SCAN+rVV10": 0.0, "HSE06+rVV10": 0.0, "rev-vdW-DF2": 0.0, "RPBE": 0.0}, "highest_filled_and_lowest_empty_level_from_the_upper_vacuum_eV": {"r²SCAN+rVV10": [-5.66, -1.74], "HSE06+rVV10": [-6.22, -1.52]}, "about": "This is the lowest form that was found from starts near the plain cut. One whose atoms have hopped to other sites could be lower.", "largest_move_as_the_opening_relaxed_A": 0.89}, "free_atom_moment_muB": {"r²SCAN+rVV10": 1.0, "HSE06+rVV10": 1.0, "rev-vdW-DF2": 1.0, "RPBE": 1.0}, "outcome": "In the atom's deepest minimum the rotated bond has turned back, so the defect is gone, which gains the sheet alone 7.2 eV in r²SCAN+rVV10. The lowest path that was found goes by way of that healed sheet, so its top is no barrier for passing through the defect, and neither that nor a binding energy is given.", "landing_from_above": {"height_A": 2.0, "nearest_neighbours_A": {"B": [2.17, 2.3]}, "guest_hirshfeld_moment_muB": 0.69, "guest_bader_charge_e": 0.05, "largest_move_of_a_sheet_atom_A": 0.14, "cell_moment_muB": {"r²SCAN+rVV10": 1.0, "HSE06+rVV10": 1.0, "rev-vdW-DF2": 1.0, "RPBE": 1.0}, "highest_filled_and_lowest_empty_level_from_the_upper_vacuum_eV": {"r²SCAN+rVV10": [-4.23, -3.03], "HSE06+rVV10": [-4.2, -2.7]}}, "landing_from_below": {"height_A": -2.19, "nearest_neighbours_A": {"B": [2.07, 2.09]}, "guest_hirshfeld_moment_muB": 0.6, "guest_bader_charge_e": -0.01, "largest_move_of_a_sheet_atom_A": 0.31, "cell_moment_muB": {"r²SCAN+rVV10": 1.0, "HSE06+rVV10": 1.0, "rev-vdW-DF2": 1.0, "RPBE": 1.0}, "highest_filled_and_lowest_empty_level_from_the_upper_vacuum_eV": {"r²SCAN+rVV10": [-4.2, -3.08], "HSE06+rVV10": [-4.27, -2.84]}}, "deepest_minimum": {"height_A": 2.12, "nearest_neighbours_A": {"N": [2.09]}, "guest_hirshfeld_moment_muB": 0.82, "guest_bader_charge_e": 0.01, "sheet_bonds_opened": ["B–B from 1.69 to 2.49 Å", "N–N from 1.45 to 2.50 Å"], "sheet_bonds_made": ["B–N from 2.47 to 1.46 Å", "B–N from 2.64 to 1.44 Å"], "largest_move_of_a_sheet_atom_A": 1.05, "cell_moment_muB": {"r²SCAN+rVV10": 1.0, "HSE06+rVV10": 1.0, "rev-vdW-DF2": 1.0, "RPBE": 1.0}, "highest_filled_and_lowest_empty_level_from_the_upper_vacuum_eV": {"r²SCAN+rVV10": [-4.22, -2.65], "HSE06+rVV10": [-4.19, -2.34]}}, "top_of_the_path": {"height_A": -2.29, "nearest_neighbours_A": {"N": [1.86]}, "guest_hirshfeld_moment_muB": 0.5, "guest_bader_charge_e": 0.25, "sheet_bonds_opened": ["N–N from 1.45 to 2.04 Å"], "largest_move_of_a_sheet_atom_A": 1.65, "cell_moment_muB": {"r²SCAN+rVV10": 1.0, "HSE06+rVV10": 1.0, "rev-vdW-DF2": 1.0, "RPBE": 1.0}, "highest_filled_and_lowest_empty_level_from_the_upper_vacuum_eV": {"r²SCAN+rVV10": [-3.89, -3.51], "HSE06+rVV10": [-4.25, -3.47]}, "energy_of_bending_the_sheet_alone_eV": 1.42}, "path": {"about": "From above to below, in r²SCAN+rVV10. Energies count from the landing from above, and the images' include the smearing's entropy.", "steps": [{"minimum_eV": 0.0, "height_A": 2.0, "nearest_neighbours_A": {"B": [2.17, 2.3]}}, {"hop": "climbed", "top_eV": 0.72, "images_height_A": [2.0, 2.12, 2.35, 2.17, 1.89, 1.89, 1.97, 2.17, 2.12], "images_eV": [0.0, 0.06, 0.31, 0.72, -0.77, -0.81, -4.71, -6.76, -6.86], "images_cell_moment_muB": [1.0, 1.0, 1.0, 1.0, 1.0, 1.0, 1.0, 1.0, 1.0]}, {"minimum_eV": -6.86, "height_A": 2.12, "nearest_neighbours_A": {"N": [2.09]}}, {"hop": "not climbed, as it looked far lower than the highest"}, {"minimum_eV": -6.86, "height_A": 2.13, "nearest_neighbours_A": {"N": [2.1]}}, {"hop": "climbed", "top_eV": -0.39, "images_height_A": [2.13, 2.16, 2.13, 1.87, 1.01, -0.14, -1.43, -2.0, -2.12], "images_eV": [-6.86, -6.77, -6.86, -5.54, -0.39, -0.46, -1.89, -6.43, -6.86], "images_cell_moment_muB": [1.0, 1.0, 1.0, 1.0, 1.0, 1.0, 1.0, 1.0, 1.0], "its_dips_relaxed": [{"minimum_eV": -6.86, "height_A": 2.12, "nearest_neighbours_A": {"N": [2.1]}}]}, {"minimum_eV": -6.86, "height_A": -2.12, "nearest_neighbours_A": {"N": [2.09]}}, {"hop": "climbed", "top_eV": 0.97, "images_height_A": [-2.12, -2.2, -2.33, -2.29, -2.21, -2.22, -2.21, -2.15, -2.12], "images_eV": [-6.86, -6.65, -3.11, 0.97, 0.37, 0.48, 0.42, 0.33, 0.26], "images_cell_moment_muB": [1.0, 1.0, 1.0, 1.0, 1.0, 1.0, 1.0, 1.0, 1.0], "its_dips_relaxed": [{"minimum_eV": 0.23, "height_A": -2.2, "nearest_neighbours_A": {"N": [2.06], "B": [2.34]}}]}, {"minimum_eV": 0.26, "height_A": -2.12, "nearest_neighbours_A": {"N": [2.1], "B": [2.4]}}, {"hop": "climbed", "top_eV": 0.4, "images_height_A": [-2.12, -2.17, -2.12, -2.15, -2.21, -2.23, -2.14, -2.14, -2.19], "images_eV": [0.26, 0.36, 0.32, 0.4, 0.24, 0.08, -0.12, -0.27, -0.3], "images_cell_moment_muB": [1.0, 1.0, 1.0, 1.0, 1.0, 1.0, 1.0, 1.0, 1.0]}, {"minimum_eV": -0.3, "height_A": -2.19, "nearest_neighbours_A": {"B": [2.07, 2.09]}}], "crosses_this_far_from_the_axis_A": 1.8, "higher_paths_tops_eV": [1.68]}, "structures": {"about": "Cartesian positions in Å, from r²SCAN+rVV10, of the guest and of 24 of the sheet's atoms about its way.", "cell": [[14.996, 0.0, 0.0], [-7.498, 12.987, 0.0], [0.0, 0.0, 14.0]], "empty": ["B -0.38 -0.44 -0.41", "N 0.29 0.62 0.12", "B -1.72 2.45 0.18", "N -0.36 1.90 0.38", "B -3.06 4.65 0.12", "N -1.79 3.93 0.28", "B 0.43 -1.92 -0.59", "N 1.75 -2.51 -0.36", "B 1.76 0.66 0.34", "N 2.94 -0.26 0.14", "B 0.75 2.72 0.72", "N 1.98 1.99 0.79", "B -0.60 4.75 0.47", "N 0.67 4.13 0.76", "B 2.96 -1.73 -0.09", "B 3.22 2.64 0.67", "B 1.93 4.80 0.64", "N -4.33 -0.40 -0.32", "B -3.01 0.27 -0.32", "N -1.82 -0.55 -0.58", "B -4.26 2.45 -0.03", "N -2.97 1.72 -0.06", "B -1.95 -1.98 -0.74", "N -0.71 -2.74 -0.86"], "landing_from_above": ["Cu 0.19 -1.18 1.70", "B -0.41 -0.47 -0.27", "N 0.28 0.64 0.20", "B -1.72 2.45 0.21", "N -0.35 1.91 0.41", "B -3.06 4.65 0.13", "N -1.79 3.93 0.30", "B 0.42 -1.93 -0.46", "N 1.76 -2.52 -0.31", "B 1.77 0.66 0.41", "N 2.94 -0.26 0.19", "B 0.76 2.74 0.73", "N 1.98 2.00 0.82", "B -0.60 4.75 0.47", "N 0.68 4.14 0.76", "B 2.97 -1.73 -0.05", "B 3.23 2.65 0.67", "B 1.94 4.81 0.62", "N -4.33 -0.40 -0.31", "B -3.02 0.27 -0.28", "N -1.84 -0.56 -0.53", "B -4.26 2.45 0.00", "N -2.97 1.71 -0.02", "B -1.96 -1.98 -0.74", "N -0.71 -2.73 -0.85"], "landing_from_below": ["Cu 0.66 -0.67 -2.47", "B -0.39 -0.37 -0.71", "N 0.28 0.61 0.00", "B -1.72 2.44 0.12", "N -0.37 1.87 0.33", "B -3.06 4.65 0.11", "N -1.79 3.92 0.26", "B 0.48 -1.93 -0.81", "N 1.77 -2.51 -0.42", "B 1.76 0.65 0.24", "N 2.94 -0.26 0.04", "B 0.74 2.70 0.68", "N 1.97 1.96 0.73", "B -0.60 4.73 0.46", "N 0.66 4.10 0.75", "B 2.98 -1.73 -0.17", "B 3.21 2.62 0.64", "B 1.92 4.79 0.66", "N -4.34 -0.40 -0.36", "B -3.03 0.28 -0.41", "N -1.85 -0.53 -0.73", "B -4.26 2.46 -0.08", "N -2.98 1.72 -0.14", "B -1.96 -1.97 -0.74", "N -0.72 -2.73 -0.82"], "deepest_minimum": ["Cu -0.63 1.80 2.18", "B -0.62 0.34 0.05", "N 0.63 -0.36 0.01", "B -1.89 2.53 0.05", "N -0.62 1.80 0.08", "B -3.13 4.69 0.00", "N -1.88 3.97 0.01", "B 0.63 -1.81 0.00", "N 1.88 -2.53 -0.01", "B 1.88 0.36 0.01", "N 3.12 -0.36 0.00", "B 0.64 2.53 0.05", "N 1.88 1.80 0.02", "B -0.62 4.69 0.01", "N 0.63 3.97 0.02", "B 3.12 -1.80 -0.01", "B 3.13 2.53 0.01", "B 1.88 4.69 0.01", "N -4.37 -0.36 -0.01", "B -3.13 0.36 0.01", "N -1.88 -0.36 0.01", "B -4.38 2.53 0.00", "N -3.13 1.80 0.01", "B -1.88 -1.81 0.00", "N -0.62 -2.53 0.00"], "top_of_the_path": ["Cu -0.98 2.20 -2.85", "B -0.35 -0.44 0.20", "N 0.44 0.21 -0.68", "B -1.81 2.52 -0.49", "N -0.55 1.96 -1.05", "B -3.09 4.69 -0.12", "N -1.84 3.98 -0.31", "B 0.48 -1.90 0.56", "N 1.78 -2.49 0.32", "B 1.83 0.55 -0.60", "N 3.01 -0.30 -0.30", "B 0.69 2.68 -0.84", "N 1.95 1.96 -0.79", "B -0.61 4.74 -0.35", "N 0.66 4.08 -0.54", "B 3.01 -1.74 0.01", "B 3.18 2.62 -0.52", "B 1.90 4.76 -0.34", "N -4.31 -0.38 0.19", "B -3.00 0.30 0.12", "N -1.80 -0.50 0.40", "B -4.29 2.48 -0.08", "N -3.01 1.75 -0.16", "B -1.93 -1.92 0.64", "N -0.70 -2.68 0.80"]}, "run_times": ["relaxation with r²SCAN+rVV10 in our DFT code (2 atoms): 4 s on 8 vCPUs (AMD EPYC).", "starting structures, relaxed by the learned potential PET-MAD-S 1.6 (72 atoms): 128 s on 4 vCPUs (AMD EPYC).", "r²SCAN+rVV10 relaxations in our DFT code, with searches for lower electronic states, 24 runs (72 to 73 atoms): 30 to 97 s each on 16 vCPUs (AMD EPYC).", "a search for resting places and paths, by the learned potential PET-MAD-S 1.6 (73 atoms): 1,384 s on 8 vCPUs (Intel Xeon).", "r²SCAN+rVV10 climbing elastic band in our DFT code, with a search for lower electronic states at its top, 8 runs (73 atoms): 448 to 917 s each on 16 vCPUs (AMD EPYC, Intel Xeon).", "single points in our DFT code, with searches for lower electronic states, by r²SCAN+rVV10, rev-vdW-DF2, RPBE, 6 runs (1 to 73 atoms): 37 to 181 s each on 16 vCPUs (AMD EPYC).", "HSE06+rVV10 single point in our DFT code, started from r²SCAN+rVV10's, with searches for lower electronic states, 6 runs (1 to 73 atoms): 17 to 23 s each on one H200.", "single points in our DFT code, with searches for lower electronic states, by r²SCAN+rVV10 (72 atoms): 28 s on 16 vCPUs (AMD EPYC).", "r²SCAN+rVV10 relaxation of the solid metal in our DFT code (1 atoms): 9 s on 8 vCPUs (AMD EPYC)."]}